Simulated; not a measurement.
{"formula": "MgMnPt2", "space_group": "P4/mmm", "property": "magnetic ground state among collinear orders", "method": {"name": "r²SCAN", "program": "dft", "known_error": "On metals of V to Ni other than oxides and halides in our tests, it told rightly whether a magnet has a net moment or is an antiferromagnet in 82 of 96, made strong magnets' net moments 14% too large on average, and gave moments to 13 of 22 that have no magnetic order. Its competing phases and elements may have used any of our builds. Put on one zero, their energies agreed within 0.13 meV per atom in nine of ten, but about one magnetic run in fifty ended in another state."}, "notes": ["The moments are spins alone, and a site's is that within a sphere whose radius is about 0.4 of its atom's shortest bond.", "The values with spin–orbit coupling rest on a further run, with no atom moved and the spins started along c. All the others leave it out.", "Plain r²SCAN's moments in the antiferromagnetic metals that we tested were about right where the measured ones are large, but 1 to 2 μB too high where those are about 2 μB or less. Plain r²SCAN also gives moments, small or large, to many metals that have no magnetic order."], "caution": "Some of these results are doubtful; see the notes after them.", "structure": {"cell": {"a": 2.902, "c": 7.184}, "sites": [["Mg", "1a", 0, 0, 0], ["Mn", "1b", 0, 0, 0.5], ["Pt", "2h", 0.5, 0.5, 0.2542]], "relaxed_in": "r²SCAN", "starting_structure": "a calculated one from the Alexandria database"}, "values": {"magnetic_order": "antiferromagnetic", "kind_of_order_is_decided_in_this_method": true, "net_moment_μB_per_formula_unit": 0.0, "site_moments_μB": {"Mn": [4.06, -4.06]}, "with_spin_orbit": {"sizes_of_spin_moments_μB": {"Mn": 4.04}}, "without_it_on_the_same_k_points": {"sizes_of_spin_moments_μB": {"Mn": 4.05}}, "list_of_orders": [{"order": "the ground state's order (spins opposed in all of the Mn–Mn pairs at 2.96 Å, none at 4.18 Å and none at 6.98 Å)", "energy_meV_per_magnetic_atom": -115}, {"order": "spins opposed in all of the Mn–Mn pairs at 2.96 Å, none at 4.18 Å and all at 6.98 Å", "energy_meV_per_magnetic_atom": -51}, {"order": "spins opposed in half of the Mn–Mn pairs at 2.96 Å, half at 4.18 Å and none at 6.98 Å", "energy_meV_per_magnetic_atom": -40}, {"order": "spins opposed in half of the Mn–Mn pairs at 2.96 Å, all at 4.18 Å and none at 6.98 Å", "energy_meV_per_magnetic_atom": -26}, {"order": "parallel spins", "energy_meV_per_magnetic_atom": 0}]}, "ground_state": {"method": "r²SCAN", "program": "dft", "energy_above_hull_meV_per_atom": 16}, "notes_on_the_results": {"notes": ["By their coarse meshes of k-points, the list's energies can be several meV off.", "Spins are opposed in all of the Mn–Mn pairs at 2.90 Å and in none at 4.10 Å. The spins form alternating (110) layers, 2.1 Å apart.", "This is the lowest state found from eight collinear starts. The list's distances and energies, per Mn, are from rougher runs with fewer k-points, on the structure relaxed from parallel spins. With the two compared states relaxed and with the full k-points, this state lies 138 meV per Mn below parallel spins. The list leaves out further states, from −11.0 up."]}}